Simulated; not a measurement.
{"formula": "Ti4IrZn", "space_group": "P4/mmm", "property": "orbital make-up of the electronic states", "method": {"name": "r²SCAN, with Löwdin's projections of the states", "program": "our DFT code", "known_error": "In our tests on 61 crystals, our DFT code and VASP agreed within 0.05 eV on a centre and 1 point on a share nine times in ten, but another choice of orbitals often changes a share by 10 to 60% of itself, and typically moves a centre by 0.1 eV, or by 0.3 for an early metal's d and 0.7 for a metal's p."}, "notes": ["Our DFT code projects the states on free atoms' orbitals, made orthogonal by Löwdin's method, and our own script averages over energy, so counts and shares are approximate.", "A shell's centre is the mean energy of the middle 80% of its filled states, over all its element's atoms, and its marks are the means around their 10% and 90% points. Its count includes its share of the bonds, so a formally empty shell has one too.", "In our tests against measurement (in arXiv:1505.05245 and arXiv:2007.11150), r²SCAN put the d states of Zn and Cd 1.6 to 3.2 eV too high.", "Energies are from the Fermi level, and states are counted down to −12 eV, or −17 for Ti 3d and Zn 3d. A shell may have gaps between its marks, so its centre is a mean and needn't be a level. Weight in a distant band can pull a mark far out, and the centre too.", "Densities of states are of both spins, and are converged to about 5%, except beside narrow peaks and in dips. Those at the Fermi level are averaged over about 0.1 eV, so beside a steep edge they take in its tail.", "The rest of the states lies in shells that aren't named, such as most elements' outer s, or in no orbital, as between the atoms. Most metals' empty p shells aren't projected on, so their neighbours' counts and shares take in part of that weight.", "These states are calculated without spin–orbit coupling, which would split Ir 5d."], "structure": {"cell": {"a": 3.049, "c": 10.137}, "sites": [["Ti", "2g", 0, 0, 0.332], ["Ti", "2h", 0.5, 0.5, 0.1577], ["Ir", "1a", 0, 0, 0], ["Zn", "1d", 0.5, 0.5, 0.5]], "relaxed_in": "r²SCAN", "starting_structure": "a calculated one from the Open Quantum Materials Database"}, "values": {"filled_shells": {"Ti 3d": {"electrons_per_atom": 3.0, "centre_eV": -1.53, "lower_mark_eV": -4.2, "upper_mark_eV": -0.5}, "Ir 5d": {"electrons_per_atom": 8.0, "centre_eV": -3.72, "lower_mark_eV": -5.0, "upper_mark_eV": -2.0}, "Zn 3d": {"electrons_per_atom": 9.9, "centre_eV": -7.23, "lower_mark_eV": -7.4, "upper_mark_eV": -7.0}}, "states_at_the_fermi_level_per_eV_per_atom": 0.62, "mean_states_per_eV_per_atom_in_ranges_from_the_fermi_level": {"−1.5 to 0 eV": 1.03, "−0.3 to 0 eV": 0.56, "0 to 0.3 eV": 0.56, "0 to 1.5 eV": 1.18}, "shares_at_the_fermi_level_percent": {"Ti 3d": 69, "Ir 5d": 6, "the rest": 25}, "states_at_the_fermi_level_per_eV_per_atom_of_its_element": {"Ti 3d": 0.64, "Ir 5d": 0.21, "Zn 3d": 0.015}}, "ground_state": {"method": "r²SCAN", "program": "our DFT code", "energy_above_hull_meV_per_atom": 19, "magnetic_order": "none"}, "notes_on_the_results": {"notes": ["Within 1.5 eV of the Fermi level the density of states, per eV and atom and averaged over about 0.1 eV, is highest (2.22) at +1.25 eV. Within 1.5 eV of the Fermi level it is lowest (0.43) at +0.35 eV."]}, "run_times": {"this_property": ["Our DFT code, r²SCAN single point with density of states (6 atoms, 576 k-points, 3,087-point k-mesh for the density of states): 36 s on 4 vCPUs (AMD EPYC)."]}}